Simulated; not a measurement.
{"series": "Knocking atoms off bare Ge(100), with buckled dimers (p(2×2)), then modified (added F: 20 in the cell, or 15.6 per nm²), along the normal", "what_changes": "the kicked atoms", "about": "These values are gathered from the members' own records, and the series may have further members that aren't given here. A pair of members is compared in the methods that have both. The methods disagree on it if two put it in opposite orders, each by more than any stated margin, and it's otherwise too close to tell if one is within that margin. Signs are counted likewise. A percentage is null where the mean size is within the margin. Agreement between methods doesn't show that they're right.", "quantities": [{"quantity": "the least kick that takes it off, in eV", "methods_and_checks": ["Molecular dynamics in r²SCAN in VASP, on few k-points, with each threshold found to within 3%. Where surfaces are compared, each has one site, chosen for its few bonds to the host, and beside a foreign atom if any is. It needn't be the easiest site. A group's atoms all get the same velocity, and the threshold for a recoil of just one of them could be quite different. A sample was searched again in other functionals. Three thresholds in r²SCAN were checked against electron-beam damage. A threshold's largest part is the energy to free an atom, which was checked by 24 elements' cohesive energies, without zero-point or spin–orbit terms. In r²SCAN those are a mean of 0.36 eV (6%) off, and the differences between elements 0.51 eV (25%), of which 94% have the right sign. The three thresholds meet the marks that were set beforehand, but those differences miss theirs, of 20%, so a comparison between elemental solids is rough."], "members": [{"member": "F from atom 80, with 1 bond to Ge", "note": "F₃Ge leaves.", "r²SCAN": 6.01}, {"member": "GeF₃ from atom 74, with 1 bond to Ge", "r²SCAN": 3.63}]}, {"quantity": "the frozen removal energy, in eV", "methods_and_checks": ["In VASP, on few k-points. The energy to take the kicked atoms far away with every atom frozen, theirs and the slab's, as single points on the r²SCAN structure. The slab and the free atoms are each neutral, and each the lowest that a few starting spins led to. The other methods start from r²SCAN's electronic states, and only rVV10 has long-range dispersion. Nothing relaxes, so it's more than a desorption energy. It can't be measured."], "members": [{"member": "F from atom 80, with 1 bond to Ge", "r²SCAN": 5.03, "r²SCAN+rVV10": 5.08, "PBEsol": 5.28, "RPBE": 4.69, "HSE06": 4.83}, {"member": "GeF₃ from atom 74, with 1 bond to Ge", "r²SCAN": 2.85, "r²SCAN+rVV10": 3.18, "PBEsol": 2.7, "RPBE": 1.73, "HSE06": 2.58}], "agreement": {"margin": 0.1, "all methods": {"on_each_member's_sign": {"agree": 2, "disagree": 0}, "on_each_pair's_order": {"agree": 1, "disagree": 0}}, "r²SCAN+rVV10 against r²SCAN": {"on_each_member's_sign": {"agree": 2, "disagree": 0}, "on_each_pair's_order": {"agree": 1, "disagree": 0}, "mean_difference": 0.19, "mean_absolute_difference_as_percent_of_the_mean_size": 4.8, "mean_absolute_difference_in_changes_between_members_as_percent_of_their_mean_size": 12.8}, "PBEsol against r²SCAN": {"on_each_member's_sign": {"agree": 2, "disagree": 0}, "on_each_pair's_order": {"agree": 1, "disagree": 0}, "mean_difference": 0.05, "mean_absolute_difference_as_percent_of_the_mean_size": 5.1, "mean_absolute_difference_in_changes_between_members_as_percent_of_their_mean_size": 18.3}, "RPBE against r²SCAN": {"on_each_member's_sign": {"agree": 2, "disagree": 0}, "on_each_pair's_order": {"agree": 1, "disagree": 0}, "mean_difference": -0.73, "mean_absolute_difference_as_percent_of_the_mean_size": 18.5, "mean_absolute_difference_in_changes_between_members_as_percent_of_their_mean_size": 35.8}, "HSE06 against r²SCAN": {"on_each_member's_sign": {"agree": 2, "disagree": 0}, "on_each_pair's_order": {"agree": 1, "disagree": 0}, "mean_difference": -0.235, "mean_absolute_difference_as_percent_of_the_mean_size": 6.0, "mean_absolute_difference_in_changes_between_members_as_percent_of_their_mean_size": 3.2}}}]}